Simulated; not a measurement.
{"formula": "Ba2InCrTe5", "space_group": "Cmc2_1", "property": "band gap and magnetic moments under pressure", "method": {"name": "r²SCAN+rVV10, from cells of slightly less and more volume with the shape and atoms relaxed, at 0 K", "program": "dft", "known_error": "In our tests of r²SCAN on nine mostly stiff crystals without moments, the gap's dE/d ln V was on average 1.0 eV from the measured one and its dE/dP 7 meV per GPa, though a soft crystal's error per GPa can be many times that, and those tests say nothing of a magnet's slopes."}, "notes": ["The slopes leave out spin–orbit coupling, which can change them.", "The remaining notes are on the crystal's structure and ground state.", "Without a U, the gap in r²SCAN+rVV10 of a compound with moments on an open d shell can be several times too narrow.", "With spin–orbit coupling a gap in r²SCAN+rVV10 is usually too narrow, so it needn't be nearer the real one than the gap without.", "r²SCAN+rVV10 can choose the wrong magnetic order, or give one to a crystal that really has none."], "caution": "Some of these results are doubtful; see the notes after them.", "structure": {"cell": {"a": 4.43, "b": 20.129, "c": 13.869}, "sites": [["Ba", "4a", 0, 0.1203, 0], ["Ba", "4a", 0, 0.1341, 0.3749], ["In", "4a", 0, 0.4397, 0.2501], ["Cr", "4a", 0, 0.2082, 0.6642], ["Te", "4a", 0, 0.0633, 0.6285], ["Te", "4a", 0, 0.2875, 0.0364], ["Te", "4a", 0, 0.3028, 0.301], ["Te", "4a", 0, 0.3459, 0.6835], ["Te", "4a", 0, 0.4956, 0.9212]], "relaxed_in": "r²SCAN+rVV10", "starting_structure": "a calculated one from the Alexandria database"}, "values": {"gap_slope_with_pressure_meV_per_GPa": 32.6, "gap_slope_with_log_volume_eV": -1.03, "least_direct_gap_slope_with_log_volume_eV": -0.69, "log_moment_slope_with_log_volume": 0.36, "hydrostatic_bulk_modulus_GPa": 31.6}, "ground_state": {"method": "r²SCAN+rVV10", "program": "dft", "energy_above_hull_meV_per_atom": 62, "band_gap_eV": 0.33, "band_gap_with_spin_orbit_eV": 0.18, "magnetic_order": "antiferromagnetic"}, "notes_on_the_results": {"notes": ["With 1% less and more volume (steps of 0.01 in ln V), and the shape and atoms relaxed, in the same magnetic order, the pressure changes by +0.32 and −0.31 GPa, which is a bulk modulus of 31.6 GPa. Each 1% of volume changes a by 0.23%, b by 0.49% and c by 0.28%.", "The r²SCAN+rVV10 gap changes by +11 meV when squeezed and by −10 meV when stretched, so dE/d ln V is −1.03 eV and dE/dP is 32.6 meV per GPa.", "The least direct gap changes by +8 meV when squeezed and by −6 meV when stretched, so its dE/d ln V is −0.69 eV and its dE/dP is 22.0 meV per GPa.", "The integral of the spin density's size, which is 0.49 μB per atom, changes by −0.37% when squeezed and by +0.35% when stretched, so d ln m/d ln V is 0.36.", "A slope of under 1 eV in the volume is within the method's error, so even its sign is unsure.", "The remaining notes are on the crystal's structure and ground state.", "The ground state's band edges weren't searched for again with spin–orbit coupling, so its gap with that may be too wide."]}, "run_times": {"this_property": ["r²SCAN+rVV10 relaxation in a fixed cell, 8 runs (36 atoms, 42 k-points, spin-polarised): from 74 s (1 step) to 6.8 min (6 steps) on 16 vCPUs, summing to 32 min.", "r²SCAN+rVV10 single point with band energies, 3 runs (36 atoms, 42 k-points, bands at 26 k-points, spin-polarised): 1.9 to 4.0 min each on 16 vCPUs (Intel Xeon), summing to 8.2 min.", "Together these used 11 vCPU-hours."]}}